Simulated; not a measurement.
{"formula": "MgSiF6·6H2O", "space_group": "P2_1/c", "property": "effective masses", "method": {"name": "r²SCAN+rVV10 without spin–orbit coupling or phonons, as the bare bands' conductivity masses, averaged over each edge's carriers at 300 K", "program": "The DFT code and BoltzTraP2 26.3.1"}, "notes": ["A carrier's mass is the harmonic mean over directions.", "The distance to the next band is the least at one k-point, among the states within 0.1 eV of the edge.", "Values are capped at 50 mₑ. A heavier mass is only rough, and the interpolation's noise can make it far too light.", "The remaining notes are on the crystal's structure and ground state.", "In a crystal of molecules, the gap in r²SCAN+rVV10 was typically 35 to 45% narrower than by G₀W₀ in our tests."], "caution": "Some of these results are doubtful; see the notes after them.", "values": {"electron_mass_mₑ": 0.58, "electron_masses_by_direction_mₑ": {"at 9° from [101]": 0.56, "at 23° from a": 0.58, "along b": 0.59}, "electron_density_of_states_mass_mₑ": 0.57, "effective_density_of_conduction_states_at_300_K_per_cm3": 1.1e+19, "conduction_bottom_at": "Γ", "distance_to_the_next_conduction_band_eV": 1.59, "hole_mass_mₑ": 18, "hole_masses_by_direction_mₑ": {"at 11° from c": 8.0, "at 11° from the normal to the bc plane": 39, "along b": "over 50"}, "hole_density_of_states_mass_mₑ": 17, "effective_density_of_valence_states_at_300_K_per_cm3": 1.7e+21, "valence_top_at": "Γ", "distance_to_the_next_valence_band_eV": 0.0}, "structure": {"cell": {"a": 6.339, "b": 9.304, "c": 8.357, "beta": 98.83}, "sites": [["Mg", "2a", 0, 0, 0], ["H", "4e", 0.0476, 0.07, 0.3216], ["H", "4e", 0.1933, 0.5351, 0.2351], ["H", "4e", 0.251, 0.7376, 0.5282], ["H", "4e", 0.2419, 0.6781, 0.7018], ["H", "4e", 0.275, 0.2213, 0.0184], ["H", "4e", 0.3854, 0.1005, 0.1298], ["Si", "2d", 0.5, 0, 0.5], ["O", "4e", 0.0564, 0.5452, 0.2719], ["O", "4e", 0.1691, 0.6772, 0.5909], ["O", "4e", 0.2792, 0.1179, 0.0353], ["F", "4e", 0.2656, 0.0909, 0.4783], ["F", "4e", 0.3737, 0.6452, 0.9065], ["F", "4e", 0.452, 0.5633, 0.1811]], "relaxed_in": "r²SCAN+rVV10", "starting_structure": "a measured one from the Crystallography Open Database"}, "ground_state": {"method": "r²SCAN+rVV10", "program": "dft", "energy_above_hull_meV_per_atom": 3, "magnetic_order": "none"}, "notes_on_the_results": {"notes": ["Holes, whose edge lies at Γ: 8.01 mₑ at 11° from c, 38.7 at 11° from the normal to the bc plane and 56 along b, with a harmonic mean of 17.8. Their density-of-states mass, with all bands and valleys, is 16.6 mₑ. At the edge's own wavevector, the next band lies 0.02 eV lower. Among the states within 0.1 eV of the edge, that vertical distance falls to zero.", "The interpolation failed our checks on a uniform k-mesh of 120 points, so these masses are from one of 320, with any finer points near the band edges.", "The remaining notes are on the crystal's structure and ground state.", "Its volume ends 9% smaller and its cell's a ends 7% shorter than in the measured structure from which it began. The calculation leaves out thermal and zero-point expansion."], "on_the_method": {"known_error": "We have no test on crystals of molecules or on bands as narrow as its holes', whose masses depend strongly on the functional, and whose real carriers often hop as small polarons."}}, "run_times": {"this_property": ["r²SCAN+rVV10 single point with band energies, 11 runs (52 atoms, 24 k-points): from 16 s (bands at 33 k-points) to 2.0 min (bands at 747 k-points) on 16 vCPUs, summing to 8.6 min.", "BoltzTraP2, band interpolation and Boltzmann transport (52 atoms, 9 bands, 417 irreducible k-points): 5 s on 4 vCPUs (AMD EPYC).", "BoltzTraP2, band interpolation and Boltzmann transport (52 atoms, 9 bands, 1,388 irreducible k-points): 60 s on 32 vCPUs (Intel Xeon).", "Together these used 2.8 vCPU-hours."]}}